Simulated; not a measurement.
{"formula": "Cu6Ga", "space_group": "R-3", "property": "relaxed structure and formation energy", "method": {"name": "r²SCAN", "program": "dft", "known_error": "On alloys and other crystals with few anions or none in our tests, it missed measured formation enthalpies by 0.05 eV per atom and volumes by 1.5% on average. Its competing phases and elements may have used any of our builds. Put on one zero, their energies agreed within 0.13 meV per atom in nine of ten, but about one magnetic run in fifty ended in another state."}, "notes": ["A learned potential took the relaxation's first steps, and DFT finished it. No distortion of lower symmetry was looked for, except any that an order of spins or orbitals brings, so the crystal may be unstable against one.", "The hull is built from a list of measured and predicted phases of these elements, in the same method. Most of those were relaxed by a learned potential and then loosely by DFT, which in a few left the potential's cell as it was.", "In our tests the cohesive energies of 22 transition metals missed by 0.4 eV per atom on average, and a compound carries its elements' errors in proportion.", "The states at the Fermi level are averaged over about 0.1 eV.", "The formation energy is relative to fcc Cu and α-Ga.", "Our list of phases has no other structure of this formula, so none was compared."], "values": {"formation_energy_eV_per_atom": 0.0, "energy_above_hull_meV_per_atom": 64, "cohesive_energy_eV_per_atom": 3.74, "band_gap_eV": 0.0, "states_at_fermi_level_per_eV_per_atom": 0.31, "unenhanced_sommerfeld_coefficient_mJ_per_K2_per_mol_of_atoms": 0.73, "density_g_per_cm3": 8.97, "volume_Å3_per_atom": 11.93, "magnetic_order": "none", "dimensions_of_bonding": 3, "is_polar": false, "nearest_neighbours_Å": {"Cu–Cu": 2.46, "Cu–Ga": 2.51}, "neighbours": {"Cu": "12 Cu (7 at 2.46 to 2.52 and 5 at 2.84 to 2.91 Å) and 2 Ga at 2.51 and 2.89 Å", "Ga": "12 Cu (6 at 2.51 and 6 at 2.89 Å) and 2 Ga at 2.52 Å"}, "lowest_mixture_of_other_formulas": [{"formula": "Cu5Ga", "space_group": "P-62m", "share_of_atoms": 0.857, "formation_energy_eV_per_atom": -0.075, "structure_is_by_analogy": true}, {"formula": "Cu", "share_of_atoms": 0.143}], "energy_above_that_mixture_meV_per_atom": 64}, "structure": {"cell": {"a": 10.717, "c": 2.518}, "sites": [["Cu", "18f", 0.0487, 0.2405, 0.6612], ["Ga", "3a", 0, 0, 0]], "relaxed_in": "r²SCAN", "before_relaxation": {"source": "a calculated one from the Alexandria database", "space_group": "R-3", "cell": {"a": 10.844, "c": 2.569}, "sites": [["Cu", "18f", 0.0483, 0.2401, 0.6664], ["Ga", "3a", 0, 0, 0]]}}, "notes_on_the_results": {"notes": ["No lower state came from starting with parallel spins."]}, "run_times": {"relaxation_and_ground_state": ["The learned potential PET-MAD, first guess at the structure, which DFT may not use (7 atoms): 11 s on 4 vCPUs (AMD EPYC).", "r²SCAN single point, 5 runs (7 atoms): from 24 s (448 k-points, light settings) to 64 s (1,280 k-points) on 4 vCPUs (Intel Xeon), summing to 3.1 min.", "r²SCAN relaxation, 2 runs (7 atoms): 9 s (540 k-points, 6 steps) and 11 s (1,280 k-points, 4 steps) on 16 vCPUs.", "r²SCAN single point with band energies (7 atoms, 640 k-points, bands at 478 k-points): 9 s on 16 vCPUs (AMD EPYC).", "Together these used 21 vCPU-minutes."]}}